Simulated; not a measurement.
{"formula": "Ti6In2Si", "space_group": "P-62m", "property": "altermagnetism and spin splitting", "method": {"name": "r²SCAN", "program": "dft", "known_error": "Its classing of a given order agreed with a second analysis for all 137 antiferromagnets in our tests, so it is as sure as the calculated order and structure."}, "notes": ["The remaining notes are on the crystal's structure and ground state.", "r²SCAN can give a metal moments that are too large, or that the real one lacks, and can choose the wrong order."], "caution": "The crystal's structure or ground state is in some doubt; see the notes after the results.", "values": {"is_altermagnet": false, "largest_spin_moment_within_a_sphere_μB": 0.98}, "structure": {"cell": {"a": 7.546, "c": 3.302}, "sites": [["Ti", "3f", 0.2529, 0, 0], ["Ti", "3g", 0.6383, 0, 0.5], ["In", "2c", "1/3", "2/3", 0], ["Si", "1b", 0, 0, 0.5]], "relaxed_in": "r²SCAN", "starting_structure": "a calculated one from the Alexandria database"}, "ground_state": {"method": "r²SCAN", "program": "dft", "energy_above_hull_meV_per_atom": 44, "magnetic_order": "antiferromagnetic"}, "notes_on_the_results": {"notes": ["In the calculated order, spins are opposed in all of the Ti2–Ti2 pairs at 3.30 Å and in 2/3 at 4.18 Å. An element's sites are numbered as they come in the structure. The real crystal's pattern can be another.", "It isn't an altermagnet, since a translation takes one spin's atoms to the other's, which makes the two spins' bands the same at every k-point. None of the orders that were searched is one.", "The remaining notes are on the crystal's structure and ground state.", "In its magnetic order, a distortion strains the crystal by up to 0.3%, which is averaged out in the structure that is given."]}}